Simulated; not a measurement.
{"formula": "CrRuRh2", "space_group": "Pmm2", "property": "magnetic ground state among collinear orders", "method": {"name": "r²SCAN", "program": "dft", "known_error": "On metals of V to Ni other than oxides and halides in our tests, it told rightly whether a magnet has a net moment or is an antiferromagnet in 82 of 96, made strong magnets' net moments 14% too large on average, and gave moments to 13 of 22 that have no magnetic order. Its competing phases and elements may have used any of our builds. Put on one zero, their energies agreed within 0.13 meV per atom in nine of ten, but about one magnetic run in fifty ended in another state."}, "notes": ["The moments are spins alone, and a site's is that within a sphere whose radius is about 0.4 of its atom's shortest bond.", "r²SCAN puts the magnetic metals Cr, Fe and Co too low in energy beside many of their compounds, so one that has been made can seem unstable, most of all where that element is among its competing phases.", "Plain r²SCAN's moments in the antiferromagnetic metals that we tested were about right where the measured ones are large, but 1 to 2 μB too high where those are about 2 μB or less. Plain r²SCAN also gives moments, small or large, to many metals that have no magnetic order."], "caution": "Some of these results are doubtful; see the notes after them.", "values": {"magnetic_order": "antiferromagnetic", "kind_of_order_is_decided_in_this_method": true, "net_moment_μB_per_formula_unit": 0.0, "site_moments_μB": {"Cr": [2.62, -2.62]}, "list_of_orders": [{"order": "the ground state's order (spins opposed in all of the Cr–Cr pairs at 2.72 Å, all at 4.28 Å and all at 4.65 Å)", "energy_meV_per_magnetic_atom": -234}, {"order": "spins opposed in all of the Cr–Cr pairs at 2.72 Å, none at 4.28 Å and all at 4.65 Å", "energy_meV_per_magnetic_atom": -225}, {"order": "spins opposed in all of the Cr–Cr pairs at 2.72 Å, half at 4.28 Å and all at 4.65 Å", "energy_meV_per_magnetic_atom": -193}, {"order": "spins opposed in all of the Cr–Cr pairs at 2.72 Å, none at 4.28 Å and none at 4.65 Å", "energy_meV_per_magnetic_atom": -140}, {"order": "parallel spins on Cr with Ru opposed", "energy_meV_per_magnetic_atom": 0}]}, "structure": {"cell": {"a": 2.696, "b": 4.277, "c": 4.674}, "sites": [["Cr", "1a", 0, 0, 0], ["Ru", "1b", 0, 0.5, 0.3304], ["Rh", "1c", 0.5, 0, 0.4901], ["Rh", "1d", 0.5, 0.5, 0.837]], "relaxed_in": "r²SCAN", "starting_structure": "a calculated one from the Alexandria database"}, "ground_state": {"method": "r²SCAN", "program": "dft", "energy_above_hull_meV_per_atom": 27}, "notes_on_the_results": {"notes": ["By their coarse meshes of k-points, the list's energies can be several meV off.", "Spins are opposed in all of the Cr–Cr pairs at 2.70 Å. The spins form alternating (111) layers, 2.0 Å apart.", "This is the lowest state found from 12 collinear starts. The list's distances and energies, per Cr, are from rougher runs with fewer k-points, on the structure relaxed from parallel spins. With the two compared states relaxed and with the full k-points, this state lies 246 meV per Cr below the state whose large Cr spins are parallel. The list leaves out further states, from −105 up."]}}